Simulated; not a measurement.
{"molecule": "Ti(vinyl)(NMe2)3", "what": "The cross section and rate for the ionisation of tris(dimethylamido)(vinyl)titanium by electrons, with its polarisability, in the gas", "formula": "C8H21N3Ti", "ligands": {"vinyl": "vinyl", "NMe2": "dimethylamido"}, "about": "Each species is calculated as one molecule in vacuum, in its lowest form found. Molecules are chosen to fill series, and some have never been made.", "series": ["The ions of M(vinyl)(NMe2)3, in the gas", "The ions of Ti(NMe2)3X, in the gas", "The ions of Ti(vinyl)X3, in the gas", "The ions of Ti(vinyl)₄₋ₙ(NMe2)ₙ, in the gas"], "method": {"structure": "The lowest form found of the neutral, a singlet, from starts that the learned potential OrbMol-v2 proposed. It was relaxed in ωB97X-D3(BJ), in PySCF.", "cross_section": "The binary-encounter-Bethe (BEB) model of Kim and Rudd (Phys. Rev. A 50, 3954), a formula with no fitted constant, on the binding and kinetic energies of Hartree–Fock orbitals from PySCF 2.15.1. Those are in def2-TZVP. The level with the largest share (50%) of the orbital that ωB97X-D3(BJ)'s ion lacks is moved to ωB97M-V's vertical ionisation energy, as is any that lies above that, and the others keep Hartree–Fock's energies, which are often too deep. The rates depend strongly on those levels, so they're rougher than the peak. It's the total over all the ions that a collision gives, but leaves out excitation followed by autoionisation. Orbitals of like energies are listed together. Atoms beyond Ne have that basis uncontracted, and SBKJC core potentials, after Huo and Kim (Chem. Phys. Lett. 319, 576). Ionisation from those cores is left out.", "on_G₀W₀'s_levels": "The same sum, on ωB97X-D3(BJ)'s orbitals in that basis, with their binding energies from PySCF's G₀W₀ (density-fitted, by analytic continuation), and with no level moved. Each estimates a band of the photoelectron spectrum, without spin–orbit coupling, though beyond about 20 eV a real band often breaks up into satellites. Levels that DFT puts deeper than 40 eV only keep DFT's energies, and are marked so. A level's make-up is Löwdin's, in the free atoms' orbitals.", "dipole_and_polarisability": "ωB97M-V without its VV10 term, in PySCF, with all electrons in x2c-TZVPPall and diffuse functions. The polarisability is the electronic part alone, from the dipole in small static fields."}, "checks_against_measurements": ["On 1 measured peak cross section of a transition metal's compound, BEB on Hartree–Fock's levels is off by 0.30 Å² (2.0%), but that is too few to judge. BEB on G₀W₀'s levels is off by 9.7%.", "The rates, and the cross sections away from the peak, aren't checked.", "On 23 measured first photoelectron bands of transition metals' compounds (mostly closed shells), G₀W₀ is off by a mean of 0.25 eV (2.6%) and at most 0.7 eV, which passes the limit of 5% that was set beforehand. Their deeper levels aren't checked.", "On 16 measured polarisabilities (of hydrides, halides, three metallocenes and OsO4), ωB97M-V is off by a mean of 0.31 Å³ (3.6%), which passes the limit of 6% that was set beforehand, as do its trends. It had no case like this one, so this counts as unchecked."], "vertical_ionisation_energy_eV": {"ωB97M-V": 7.9, "PBE0-D3(BJ)": 7.55, "r²SCAN-D4": 7.22, "B2GP-PLYP-D3(BJ)": 7.83}, "Hartree–Fock_orbitals_[binding_eV,kinetic_eV,electrons]": [[9.1, 35.6, 2, "moved to the ionisation energy"], [9.4, 41.1, 4], [9.9, 32.3, 2], [10.6, 38.9, 2], [12.4, 41.8, 2], [12.6, 46.5, 4], [13.9, 33.5, 6], [14.4, 32.4, 2], [14.6, 27.8, 6], [16.1, 29.1, 2], [16.2, 33.2, 6], [16.7, 28.6, 6], [17.0, 28.0, 4], [17.4, 28.3, 2], [20.1, 33.3, 2], [22.4, 40.4, 6], [25.8, 36.9, 6], [27.0, 40.4, 2], [31.9, 47.6, 6], [51.4, 66.0, 6], [81.7, 37.6, 2], [305.7, 436.0, 16], [422.5, 601.9, 6]], "BEB_cross_section_Å²": {"8 eV": 0.0206, "10 eV": 0.628, "12 eV": 2.0, "15 eV": 4.66, "20 eV": 11.1, "30 eV": 21.1, "50 eV": 29.6, "70 eV": 31.5, "100 eV": 30.9, "200 eV": 24.7, "500 eV": 14.5, "1000 eV": 8.83}, "its_peak": {"eV": 76, "Å²": 31.6}, "BEB_rate_coefficient_for_Maxwellian_electrons_m³_per_s": {"kT = 2 eV": {"value": 1.1e-15, "with_the_methods'_highest_and_lowest_ionisation_energies": [1.1e-15, 1.3e-15]}, "kT = 3 eV": {"value": 7.2e-15, "with_the_methods'_highest_and_lowest_ionisation_energies": [7.2e-15, 8.2e-15]}, "kT = 5 eV": {"value": 4.3e-14, "with_the_methods'_highest_and_lowest_ionisation_energies": [4.3e-14, 4.5e-14]}, "kT = 10 eV": {"value": 2.2e-13, "with_the_methods'_highest_and_lowest_ionisation_energies": [2.2e-13, 2.2e-13]}}, "on_G₀W₀'s_levels": {"G₀W₀_levels_[binding_eV,kinetic_eV,electrons,make-up]": [[8.3, 42.1, 4, "60% N 2p"], [8.4, 45.8, 2, "62% N 2p"], [9.1, 42.7, 2, "51% C 2p, 20% Ti 3d"], [9.4, 30.4, 2, "81% C 2p"], [11.0, 44.5, 2, "45% N 2p, 22% C 2p"], [11.1, 50.9, 4, "41% N 2p, 20% C 2p"], [13.0, 33.7, 8, "56% C 2p, 33% H 1s"], [13.8, 28.2, 6, "59% C 2p, 37% H 1s"], [14.5, 28.1, 2, "65% C 2p, 27% H 1s"], [14.9, 34.1, 6, "49% C 2p, 26% N 2p"], [15.2, 31.6, 4, "48% C 2p, 23% H 1s"], [15.5, 27.5, 6, "52% C 2p, 24% H 1s"], [15.9, 28.2, 2, "48% C 2p, 22% H 1s"], [17.7, 34.0, 2, "32% H 1s, 32% C 2p"], [19.7, 41.5, 6, "32% H 1s, 22% C 2s"], [22.8, 38.8, 8, "52% C 2s, 28% H 1s"], [27.0, 48.2, 6, "42% N 2s, 27% C 2s"], [43.6, 64.8, 6, "97% Ti 3p", "DFT's"], [68.9, 36.9, 2, "95% Ti 3s", "DFT's"], [279.7, 435.5, 16, "99% C 1s", "DFT's"], [391.5, 601.4, 6, "100% N 1s", "DFT's"]], "BEB_cross_section_Å²": {"10 eV": 1.09, "12 eV": 2.92, "15 eV": 6.55, "20 eV": 14.6, "30 eV": 25.9, "50 eV": 34.8, "70 eV": 36.6, "100 eV": 35.4, "200 eV": 28.0, "500 eV": 16.4, "1000 eV": 9.91}, "its_peak": {"eV": 72, "Å²": 36.6}, "BEB_rate_coefficient_for_Maxwellian_electrons_m³_per_s": {"kT = 2 eV": 1.5e-15, "kT = 3 eV": 1e-14, "kT = 5 eV": 5.6e-14, "kT = 10 eV": 2.7e-13}, "agreement": "Its first level, at 8.24 eV, is 4% above ωB97M-V's vertical ionisation energy. Its peak is 16% above that on Hartree–Fock's levels, and its rate at kT = 3 eV is 39% above theirs."}, "in_ωB97M-V": {"dipole_moment_D": 1.53, "mean_polarisability_Å³": 25.9}, "atoms_in_ωB97X-D3(BJ)_Å": "Ti 0.000 0.000 0.000; C -2.227 -1.278 1.630; C -1.100 -0.552 1.709; H -2.613 -1.642 0.666; H -2.830 -1.556 2.507; H -0.800 -0.241 2.725; C 2.254 0.544 1.553; N 1.823 -0.212 0.392; C 2.855 -1.034 -0.196; H 2.600 -0.117 2.370; H 3.079 1.242 1.306; H 1.420 1.148 1.952; H 2.458 -1.573 -1.068; H 3.712 -0.422 -0.538; H 3.245 -1.779 0.525; C -0.334 -2.525 -1.146; N -0.528 -1.113 -1.417; C -1.143 -0.836 -2.694; H 0.132 -2.667 -0.155; H -1.294 -3.077 -1.132; H 0.323 -3.001 -1.900; H -2.146 -1.300 -2.775; H -1.253 0.249 -2.835; H -0.531 -1.226 -3.531; C -1.803 2.068 -0.589; N -0.392 1.798 -0.376; C 0.448 2.970 -0.453; H -1.991 2.491 -1.595; H -2.392 1.139 -0.498; H -2.200 2.778 0.161; H 1.500 2.696 -0.286; H 0.162 3.728 0.303; H 0.378 3.452 -1.448", "run_times": ["ωB97X-D3(BJ) relaxations of a neutral species, with its vibrations, and its single points in four functionals and with spin–orbit coupling, and its ions at that structure, its Hartree–Fock orbitals and its dipole in small fields, in PySCF (33 atoms): 2,266 s on 16 vCPUs (AMD EPYC).", "ωB97X-D3(BJ) single points of a neutral and its cation, with the neutral's Hartree–Fock orbitals and G0W0 levels, in PySCF (33 atoms): 443 s on 16 vCPUs (Intel Xeon)."]}